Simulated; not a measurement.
{"material": "amorphous Sn₀.₈Hf₀.₂O₁.₂₂N₀.₅₂ on GaN", "family": "amorphous insulators on GaN and silicon carbide", "design": {"channel": "GaN", "host": "Sn", "guest": "Hf", "share": 0.2, "nitrogen": 0.3}, "what": "one cell of amorphous Sn₀.₈Hf₀.₂O₁.₂₂N₀.₅₂", "formula": "Hf8Sn32N20O50", "method": "Quenched from the melt with the learned potential PET-MAD, which also gave the vibrations, and relaxed with its cell in r²SCAN (our DFT code). The gap with vibrations is from one snapshot, so its difference from the gap at rest is noisy. A gap is at Γ. It passes over one filled level for every 20 anions, and up to as many empty ones that are spread over fewer than ten atoms. The optical permittivity is from r²SCAN in VASP.", "check_against_measurements": {"summary": "Barriers for holes were compared with 18 photoemission values from three groups, mostly of simple oxides on GaN. A change of insulator within one group's values was 0.63 eV off, against 1.03 eV for predicting no change, but among the metal oxides alone it was hardly better than predicting no change. Barriers for electrons failed the same check (1.6 eV off, no better than no change), and oxynitrides, the interface's own dipole and the other properties are unchecked.", "properties": {"barrier for holes": {"bar": "missed, with an error in a change of 0.63 eV, where 0.5 was allowed and predicting no change gives 1.03", "least_change_taken_as_resolved": "0.65 eV"}}, "failed": {"barrier for electrons": "an error in a change of 1.63 eV, against a bar of 0.50 and 1.60 for predicting no change"}}, "caveats": ["By our own rule, a cell is partly crystallised if its cations' strongest Bragg peak is over half a perfect crystal's. Glassy ones have 0.15 to 0.4 of it, and some lie between.", "The hybrid's gaps of these glasses can miss those of real films by about 2 eV either way. Silica's is 9.9 eV against a measured 8.9 (Afanas'ev and Stesmans, 2000), and MgO's barriers on GaN are 2.3 eV for holes and 0.1 for electrons, against a measured 1.2 and 2.8 (Supardan and colleagues, 2019)."], "caution": "Some of these results are doubtful; see the notes after them.", "quench_ps": 14.1, "partly_crystallised": false, "density_g_cm3": 6.807, "optical_permittivity_zz": 5.025, "gap_ev": {"r2scan": 1.474, "hse06": 2.311, "dielectric_dependent_pbe0": 2.619, "dielectric_dependent_pbe0_with_vibrations": 2.548}, "cations": {"Hf": {"anions_around": 6.125, "median_bond_angstrom": 2.109}, "Sn": {"anions_around": 5.281, "median_bond_angstrom": 2.087}}, "largest_force_left_ev_angstrom": 0.018, "structure_from_learned_potential": {"lattice_angstrom": [[11.55, 0.0, 0.0], [0.0, 11.55, 0.0], [0.0, 0.0, 11.55]], "sites_fractional": [["Sn", 0.5855, 0.8831, 0.8553], ["O", 0.9128, 0.5126, 0.0969], ["O", 0.5981, 0.9036, 0.6815], ["Sn", 0.2737, 0.7991, 0.7543], ["Sn", 0.2759, 0.7948, 0.4738], ["Sn", 0.1848, 0.3217, 0.2662], ["O", 0.9602, 0.3493, 0.6521], ["Sn", 0.7186, 0.4212, 0.9159], ["Sn", 0.017, 0.7194, 0.7002], ["O", 0.1375, 0.1567, 0.8863], ["Hf", 0.7969, 0.1335, 0.9709], ["O", 0.4029, 0.2572, 0.9015], ["O", 0.1945, 0.0744, 0.4959], ["Sn", 0.9469, 0.0979, 0.2447], ["Sn", 0.0642, 0.9833, 0.5652], ["Sn", 0.3239, 0.4955, 0.4596], ["O", 0.8124, 0.2177, 0.2508], ["O", 0.1717, 0.633, 0.7461], ["Sn", 0.5843, 0.4497, 0.2633], ["O", 0.6944, 0.7255, 0.792], ["O", 0.5396, 0.4338, 0.8898], ["O", 0.7002, 0.821, 0.4592], ["N", 0.3166, 0.4944, 0.9177], ["Sn", 0.2537, 0.4746, 0.744], ["O", 0.8313, 0.9179, 0.632], ["O", 0.9475, 0.163, 0.0817], ["Hf", 0.409, 0.3857, 0.0258], ["N", 0.64, 0.062, 0.3573], ["O", 0.6839, 0.5839, 0.0076], ["N", 0.2514, 0.3862, 0.5775], ["O", 0.8639, 0.9745, 0.0029], ["O", 0.7098, 0.0215, 0.8459], ["N", 0.7449, 0.1362, 0.5649], ["O", 0.4814, 0.5173, 0.1273], ["Sn", 0.0624, 0.7939, 0.9917], ["Sn", 0.7605, 0.9066, 0.1186], ["O", 0.6617, 0.8106, 0.9941], ["O", 0.0155, 0.3511, 0.2937], ["N", 0.2363, 0.814, 0.9307], ["O", 0.7655, 0.4425, 0.245], ["Sn", 0.2477, 0.0474, 0.3222], ["O", 0.6748, 0.0749, 0.0944], ["O", 0.6149, 0.849, 0.2026], ["N", 0.3827, 0.8031, 0.611], ["Sn", 0.5166, 0.9459, 0.308], ["Sn", 0.3515, 0.9129, 0.0598], ["O", 0.4764, 0.1132, 0.7495], ["O", 0.4879, 0.5303, 0.4055], ["Sn", 0.2865, 0.6473, 0.9985], ["N", 0.123, 0.137, 0.2287], ["Hf", 0.831, 0.6077, 0.2148], ["N", 0.8728, 0.5123, 0.8602], ["O", 0.7819, 0.3103, 0.0346], ["Hf", 0.5419, 0.5953, 0.7527], ["N", 0.9652, 0.8996, 0.4521], ["O", 0.0732, 0.8768, 0.1374], ["Sn", 0.74, 0.7702, 0.627], ["N", 0.4326, 0.089, 0.5016], ["O", 0.8441, 0.7403, 0.0951], ["N", 0.6467, 0.6279, 0.2659], ["O", 0.5923, 0.2982, 0.3601], ["N", 0.8611, 0.9424, 0.2635], ["N", 0.3972, 0.7428, 0.1007], ["Sn", 0.0309, 0.4898, 0.9571], ["N", 0.9818, 0.1178, 0.6424], ["N", 0.9493, 0.7725, 0.8583], ["O", 0.4044, 0.54, 0.6773], ["O", 0.4574, 0.9739, 0.9334], ["O", 0.2377, 0.198, 0.7114], ["Sn", 0.3011, 0.2145, 0.5487], ["Sn", 0.8825, 0.2525, 0.5225], ["Sn", 0.578, 0.6862, 0.4208], ["Sn", 0.1318, 0.1806, 0.0534], ["N", 0.1139, 0.625, 0.0324], ["O", 0.899, 0.1818, 0.8377], ["Hf", 0.318, 0.1073, 0.8531], ["Sn", 0.6425, 0.1866, 0.2237], ["O", 0.2685, 0.2975, 0.1077], ["Hf", 0.5327, 0.2756, 0.7778], ["O", 0.6096, 0.6529, 0.5904], ["Sn", 0.4448, 0.9721, 0.6333], ["O", 0.23, 0.6343, 0.4725], ["O", 0.5512, 0.3114, 0.1423], ["O", 0.9485, 0.6734, 0.3131], ["Hf", 0.0182, 0.8282, 0.3], ["Sn", 0.8984, 0.3479, 0.1622], ["O", 0.6843, 0.2524, 0.8482], ["Sn", 0.8067, 0.6856, 0.9245], ["O", 0.7932, 0.4004, 0.5168], ["N", 0.191, 0.8771, 0.3496], ["O", 0.2608, 0.055, 0.014], ["O", 0.9272, 0.1233, 0.4172], ["O", 0.4543, 0.8035, 0.3889], ["O", 0.2771, 0.4584, 0.2997], ["O", 0.1103, 0.3978, 0.8186], ["Sn", 0.5863, 0.1867, 0.4961], ["O", 0.3047, 0.9743, 0.744], ["O", 0.0502, 0.3455, 0.0513], ["O", 0.4708, 0.7361, 0.8327], ["Sn", 0.8406, 0.4851, 0.6642], ["Sn", 0.0561, 0.2369, 0.7564], ["Hf", 0.804, 0.973, 0.4437], ["N", 0.8793, 0.6518, 0.6156], ["N", 0.1313, 0.8384, 0.6427], ["O", 0.2919, 0.2248, 0.3687], ["Sn", 0.5627, 0.6858, 0.1122], ["O", 0.513, 0.3002, 0.6084], ["N", 0.386, 0.0085, 0.2134], ["O", 0.6808, 0.4755, 0.7388], ["Sn", 0.8156, 0.0713, 0.7171]]}, "structure_after_r2scan": {"lattice_angstrom": [[11.22, 0.081, 0.144], [0.081, 11.502, -0.415], [0.144, -0.415, 11.939]], "sites_fractional": [["Sn", 0.5907, 0.8928, 0.8541], ["O", 0.8972, 0.5065, 0.0865], ["O", 0.6074, 0.9042, 0.6836], ["Sn", 0.2833, 0.8003, 0.7528], ["Sn", 0.2625, 0.7908, 0.4824], ["Sn", 0.1953, 0.3137, 0.2787], ["O", 0.9521, 0.3549, 0.6692], ["Sn", 0.7288, 0.417, 0.9234], ["Sn", 0.023, 0.713, 0.7055], ["O", 0.1417, 0.161, 0.8885], ["Hf", 0.8222, 0.1113, 0.9785], ["O", 0.39, 0.2609, 0.8919], ["O", 0.1839, 0.0661, 0.501], ["Sn", 0.9522, 0.1052, 0.248], ["Sn", 0.0485, 0.9773, 0.5753], ["Sn", 0.3275, 0.4946, 0.4848], ["O", 0.813, 0.222, 0.2422], ["O", 0.1817, 0.6335, 0.7472], ["Sn", 0.5715, 0.4499, 0.2716], ["O", 0.6928, 0.7341, 0.7832], ["O", 0.564, 0.3719, 0.9282], ["O", 0.7016, 0.8327, 0.4651], ["N", 0.343, 0.4989, 0.905], ["Sn", 0.261, 0.4688, 0.7463], ["O", 0.8498, 0.9289, 0.6513], ["O", 0.9608, 0.1552, 0.086], ["Hf", 0.4125, 0.3812, 0.0267], ["N", 0.6382, 0.0644, 0.3468], ["O", 0.6738, 0.5906, 0.0114], ["N", 0.2435, 0.3809, 0.5853], ["O", 0.8919, 0.9528, 0.0085], ["O", 0.7159, 0.0264, 0.8556], ["N", 0.7371, 0.1276, 0.5596], ["O", 0.4704, 0.5149, 0.1361], ["Sn", 0.0486, 0.8075, 0.9941], ["Sn", 0.7646, 0.9042, 0.1201], ["O", 0.6716, 0.8252, 0.9834], ["O", 0.0219, 0.3574, 0.2757], ["N", 0.2294, 0.8216, 0.9258], ["O", 0.7572, 0.4447, 0.2371], ["Sn", 0.2394, 0.038, 0.3279], ["O", 0.6866, 0.0686, 0.0951], ["O", 0.6142, 0.8449, 0.196], ["N", 0.3908, 0.7948, 0.6011], ["Sn", 0.5095, 0.9473, 0.3047], ["Sn", 0.3443, 0.9174, 0.0563], ["O", 0.4896, 0.1075, 0.7491], ["O", 0.4904, 0.5381, 0.417], ["Sn", 0.2821, 0.6541, 0.9808], ["N", 0.1312, 0.1378, 0.2306], ["Hf", 0.8196, 0.6123, 0.2054], ["N", 0.8645, 0.5143, 0.8602], ["O", 0.7832, 0.2945, 0.0248], ["Hf", 0.5401, 0.6224, 0.7178], ["N", 0.9609, 0.9, 0.4481], ["O", 0.0908, 0.8767, 0.143], ["Sn", 0.7552, 0.784, 0.6251], ["N", 0.4345, 0.0768, 0.5016], ["O", 0.845, 0.7384, 0.0916], ["N", 0.6361, 0.6302, 0.2682], ["O", 0.5886, 0.3008, 0.3653], ["N", 0.8675, 0.9477, 0.2595], ["N", 0.3943, 0.7478, 0.0833], ["Sn", 0.0266, 0.4933, 0.9582], ["N", 0.9745, 0.1305, 0.6422], ["N", 0.9482, 0.761, 0.8594], ["O", 0.4004, 0.5456, 0.6547], ["O", 0.4547, 0.9799, 0.9333], ["O", 0.2378, 0.1921, 0.713], ["Sn", 0.296, 0.2057, 0.5538], ["Sn", 0.8798, 0.2502, 0.5403], ["Sn", 0.5768, 0.6978, 0.4231], ["Sn", 0.1376, 0.1893, 0.0556], ["N", 0.1079, 0.634, 0.0272], ["O", 0.9106, 0.1665, 0.8483], ["Hf", 0.3198, 0.1051, 0.8541], ["Sn", 0.6395, 0.1858, 0.225], ["O", 0.2682, 0.3058, 0.1134], ["Hf", 0.5348, 0.2719, 0.7724], ["O", 0.6289, 0.6586, 0.5762], ["Sn", 0.4529, 0.9665, 0.6261], ["O", 0.2194, 0.628, 0.478], ["O", 0.5399, 0.3067, 0.1558], ["O", 0.9401, 0.6764, 0.3007], ["Hf", 0.0213, 0.8269, 0.2952], ["Sn", 0.8971, 0.3476, 0.1553], ["O", 0.7101, 0.2575, 0.7813], ["Sn", 0.7932, 0.6916, 0.9204], ["O", 0.7779, 0.3929, 0.536], ["N", 0.1956, 0.864, 0.3498], ["O", 0.2631, 0.0647, 0.0135], ["O", 0.9228, 0.1352, 0.4139], ["O", 0.4525, 0.8107, 0.3848], ["O", 0.3007, 0.439, 0.3253], ["O", 0.1134, 0.4008, 0.8236], ["Sn", 0.5819, 0.1877, 0.4901], ["O", 0.311, 0.9723, 0.7381], ["O", 0.0423, 0.3443, 0.0365], ["O", 0.4588, 0.7513, 0.8182], ["Sn", 0.8257, 0.4878, 0.676], ["Sn", 0.0578, 0.2373, 0.7635], ["Hf", 0.8017, 0.98, 0.4342], ["N", 0.8822, 0.646, 0.6205], ["N", 0.1315, 0.8351, 0.6412], ["O", 0.2916, 0.2114, 0.3808], ["Sn", 0.5488, 0.6782, 0.1236], ["O", 0.496, 0.2941, 0.6122], ["N", 0.3804, 0.0079, 0.2116], ["O", 0.6522, 0.4921, 0.7539], ["Sn", 0.7973, 0.0946, 0.721]]}, "notes_on_the_results": {"known_limit": "Against 12 measured cases on GaN and SiC, ten of this method's conduction edges were within about 0.8 eV, as often high as low. MgO's was about 3 eV too low, and that of an oxide of Al and Ti 1.5 eV too high. So a change in the barrier for electrons between insulators was no better than predicting none. "}, "run_times": ["r²SCAN and HSE06 on the channel's crystal in our DFT code (4 atoms): 11 s on 16 vCPUs (Intel Xeon).", "melt, quench and vibrations of the glass with PET-MAD, 6 runs (110 atoms): 2,010 to 2,147 s each on 4 vCPUs (AMD EPYC).", "r²SCAN relaxation of the glass in our DFT code, 6 runs (110 atoms): 217 to 1,774 s each on 16 vCPUs (AMD EPYC, Intel Xeon).", "levels of the glass in our DFT code, once with HSE06 and twice with dielectric-dependent PBE0, 6 runs (110 atoms): 431 to 950 s each on 16 vCPUs (AMD EPYC, Intel Xeon).", "melt and quench of the insulator on the channel with PET-MAD, 10 runs (299 atoms): 1,138 to 5,496 s each on 16 vCPUs (AMD EPYC, Intel Xeon).", "r²SCAN relaxation of the stack in our DFT code, 10 runs (389 atoms): 470 to 986 s each on 16 vCPUs (AMD EPYC, Intel Xeon)."]}